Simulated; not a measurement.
{"formula": "Y6SbP2Se3", "space_group": "C2/m", "property": "relaxed structure and formation energy", "method": {"name": "r²SCAN", "program": "dft", "known_error": "On compounds other than oxides and halides in our tests, it missed measured formation enthalpies by 0.06 eV per atom and volumes by 1.6% on average. Its competing phases and elements may have used any of our builds. Put on one zero, their energies agreed within 0.13 meV per atom in nine of ten, but about one magnetic run in fifty ended in another state."}, "notes": ["A learned potential took the relaxation's first steps, and DFT finished it. No distortion of lower symmetry was looked for, except any that an order of spins or orbitals brings, so the crystal may be unstable against one.", "The values with spin–orbit coupling rest on a further run, with no atom moved. All the others leave it out.", "The hull is built from a list of measured and predicted phases of these elements, in the same method. Most of those were relaxed by a learned potential and then loosely by DFT, which in a few left the potential's cell as it was.", "In our tests the cohesive energies of 22 transition metals missed by 0.4 eV per atom on average, and a compound carries its elements' errors in proportion.", "The states at the Fermi level are averaged over about 0.1 eV.", "A label such as Y1 counts that element's sites, in the structure's order.", "Our list of phases has no other structure of this formula, so none was compared."], "values": {"formation_energy_eV_per_atom": -1.917, "energy_above_hull_meV_per_atom": 25, "cohesive_energy_eV_per_atom": 5.39, "band_gap_eV": 0.0, "states_at_fermi_level_per_eV_per_atom": 0.31, "unenhanced_sommerfeld_coefficient_mJ_per_K2_per_mol_of_atoms": 0.74, "density_g_per_cm3": 5.35, "volume_Å3_per_atom": 24.68, "magnetic_order": "none", "formation_energy_with_spin_orbit_eV_per_atom": -1.917, "band_gap_with_spin_orbit_eV": 0.0, "states_at_fermi_level_with_spin_orbit_per_eV_per_atom": 0.31, "dimensions_of_bonding": 3, "is_polar": false, "nearest_neighbours_Å": {"Y–P": 2.78, "Y–Se": 2.86, "Y–Sb": 2.97}, "neighbours": {"Y1": "2 P at 2.80 Å, 3 Se (1 at 2.88 and 2 at 3.04 Å) and 1 Sb at 3.01 Å", "Y2": "3 P (1 at 2.78 and 2 at 2.81 Å) and 3 Se (2 at 3.01 and 1 at 3.03 Å) [YP₃Se₃ octahedron, angles 85 to 93°]", "Y3": "1 P at 2.78 Å, 3 Se (2 at 2.86 and 1 at 3.02 Å) and 2 Sb at 2.97 Å [YPSe₃, with angles of 88, 91, 94 and 177°]", "Sb": "6 Y (4 at 2.97 and 2 at 3.01 Å) [octahedron, angles 85 to 95°]", "P": "6 Y (2 at 2.78, 2 at 2.80 and 2 at 2.81 Å)", "Se1": "6 Y (4 at 2.86 and 2 at 3.03 Å)", "Se2": "6 Y at 2.88 to 3.04 Å"}, "shortest_distances_of_other_pairs_Å": {"Y–Y": 3.84}, "lowest_mixture_of_other_formulas": [{"formula": "Y2PSe", "space_group": "R-3m", "share_of_atoms": 0.533, "formation_energy_eV_per_atom": -2.048, "structure_is_by_analogy": true}, {"formula": "Y4PSe3", "space_group": "Cmmm", "share_of_atoms": 0.267, "formation_energy_eV_per_atom": -2.047, "structure_is_from": "Alexandria"}, {"formula": "Y6Sb5Se", "space_group": "C2/m", "share_of_atoms": 0.2, "formation_energy_eV_per_atom": -1.52, "structure_is_from": "Alexandria"}], "energy_above_that_mixture_meV_per_atom": 25}, "structure": {"cell": {"a": 17.971, "b": 4.092, "c": 8.28, "beta": 103.37}, "sites": [["Y", "4i", 0.1719, 0, 0.1085], ["Y", "4i", 0.1734, 0, 0.5728], ["Y", "4i", 0.4912, 0, 0.7366], ["Sb", "2a", 0, 0, 0], ["P", "4i", 0.3321, 0, 0.663], ["Se", "2c", 0, 0, 0.5], ["Se", "4i", 0.3363, 0, 0.1659]], "relaxed_in": "r²SCAN", "before_relaxation": {"source": "a calculated one from the Alexandria database", "space_group": "C2/m", "cell": {"a": 18.005, "b": 4.1, "c": 8.295, "beta": 103.4}, "sites": [["Y", "4i", 0.1723, 0, 0.1082], ["Y", "4i", 0.1733, 0, 0.5726], ["Y", "4i", 0.4909, 0, 0.7361], ["Sb", "2a", 0, 0, 0], ["P", "4i", 0.3319, 0, 0.6632], ["Se", "2c", 0, 0, 0.5], ["Se", "4i", 0.3367, 0, 0.1664]]}}, "notes_on_the_results": {"notes": ["Through its 2 P and 3 Se, Y1 shares edges with 8 Y, and corners with 9 Y (Y–P/Se–Y 92 to 177°). Through its 3 P and 3 Se, Y2 shares edges with 12 Y, and corners with 6 Y (Y–P/Se–Y 174 to 180°). Through its 1 P and 3 Se, Y3 shares edges with 5 Y, and corners with 10 Y (Y–P/Se–Y 91 to 180°). That count leaves out Sb.", "The formation energy is relative to hcp Y (ferromagnetic in r²SCAN, unlike the real metal; the moments lower that metal by about 40 meV per Y atom), rhombohedral Sb, black P (measured enthalpies usually start from red P or else from white P, which lies higher) and trigonal Se.", "No lower state came from starting with parallel spins."]}, "run_times": {"relaxation_and_ground_state": ["The learned potential PET-MAD, first guess at the structure, which DFT may not use (12 atoms): 14 s on 4 vCPUs (Intel Xeon).", "r²SCAN single point, 2 runs (12 atoms): 18 s (36 k-points, spin-polarised) and 20 s (135 k-points, light settings) on 4 vCPUs (AMD EPYC).", "r²SCAN single point, 3 runs (12 atoms): from 10 s (288 k-points) to 17 s (135 k-points, spin-polarised, light settings) on 16 vCPUs, summing to 38 s.", "r²SCAN relaxation (12 atoms, 135 k-points, 5 steps): 14 s on 16 vCPUs (AMD EPYC).", "r²SCAN single point with band energies (12 atoms, 160 k-points, bands at 225 k-points): 28 s on 16 vCPUs (Intel Xeon).", "r²SCAN single point with density of states (12 atoms, 80 k-points, 640-point k-mesh for the density of states): 16 s on 16 vCPUs (AMD EPYC).", "r²SCAN+SOC single point with density of states (12 atoms, 80 k-points, 640-point k-mesh for the density of states): 54 s on 16 vCPUs (AMD EPYC).", "Together these used 43 vCPU-minutes."]}}